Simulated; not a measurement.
{"formula": "Rb2VS3", "space_group": "C2/m", "property": "relaxed structure and formation energy", "method": {"name": "r²SCAN+rVV10", "program": "dft"}, "notes": ["A learned potential took the relaxation's first steps, and DFT finished it. No distortion of lower symmetry was looked for, except any that an order of spins or orbitals brings, so the crystal may be unstable against one.", "The hull is built from a list of measured and predicted phases of these elements, in the same method. Most of those were relaxed by a learned potential and then loosely by DFT, which in a few left the potential's cell as it was.", "In our tests the cohesive energies of 22 transition metals missed by 0.4 eV per atom on average, and a compound carries its elements' errors in proportion.", "A label such as Rb1 counts that element's sites, in the structure's order.", "The formation energy is relative to bcc Rb, bcc V and orthorhombic S₈."], "caution": "Some of these results are doubtful; see the notes after them.", "values": {"formation_energy_eV_per_atom": -1.395, "energy_above_hull_meV_per_atom": 3, "cohesive_energy_eV_per_atom": 4.03, "band_gap_eV": 0.86, "gap_is_direct": false, "least_direct_gap_eV": 0.99, "density_g_per_cm3": 2.99, "volume_Å3_per_atom": 29.47, "magnetic_order": "none", "dimensions_of_bonding": 3, "is_polar": false, "nearest_neighbours_Å": {"V–S": 2.15, "Rb–S": 3.27}, "neighbours": {"Rb1": "7 S at 3.27 to 3.47 Å", "Rb2": "7 S at 3.36 to 3.63 Å [2 more S at 4.34 Å]", "V": "4 S (2 at 2.15 and 2 at 2.23 Å) and 1 V at 2.76 Å [VS₄ tetrahedron, angles 103 to 113°]", "S1": "2 V at 2.23 Å (77° apart) and 4 Rb (2 at 3.38 and 2 at 3.63 Å)", "S2": "1 V at 2.15 Å and 5 Rb at 3.27 to 3.49 Å", "S3": "1 V at 2.15 Å and 5 Rb (1 at 3.33, 1 at 3.37 and 3 at 3.47 Å)"}, "shortest_distances_of_other_pairs_Å": {"Rb–V": 3.98, "Rb–Rb": 3.98}, "lowest_mixture_of_other_formulas": [{"formula": "Rb3VS4", "space_group": "Pnma", "share_of_atoms": 0.889, "formation_energy_eV_per_atom": -1.405, "structure_is_from": "the Materials Project"}, {"formula": "VS", "space_group": "P6_3/mmc", "share_of_atoms": 0.111, "formation_energy_eV_per_atom": -1.338, "structure_is_from": "the Materials Project"}], "energy_above_that_mixture_meV_per_atom": 3}, "structure": {"cell": {"a": 13.144, "b": 6.922, "c": 9.516, "beta": 125.24}, "sites": [["Rb", "4i", 0.0833, 0, 0.3583], ["Rb", "4i", 0.2946, 0, 0.1832], ["V", "4i", 0.3931, 0, 0.8341], ["S", "4g", 0, 0.2472, 0], ["S", "4i", 0.2086, 0, 0.7755], ["S", "4i", 0.3935, 0, 0.609]], "relaxed_in": "r²SCAN+rVV10", "before_relaxation": {"source": "a guess, made by putting other elements into another crystal's structure, and relaxing or resizing it with learned potentials", "space_group": "P-1", "cell": {"a": 6.991, "b": 7.4, "c": 8.507, "alpha": 73.92, "beta": 68.03, "gamma": 65.73}, "sites": [["Rb", "2i", 0.0856, 0.1976, 0.1405], ["Rb", "2i", 0.3325, 0.5734, 0.3099], ["V", "2i", 0.3823, 0.0497, 0.6655], ["S", "2i", 0.1802, 0.3502, 0.7198], ["S", "2i", 0.2755, 0.9571, 0.4906], ["S", "2i", 0.3889, 0.8333, 0.8934]]}}, "notes_on_the_results": {"notes": ["The crystal's relaxation began in space group P-1 with 12 atoms in the primitive cell, and ended within 0.03 Å of the higher symmetry of space group C2/m.", "Through its 4 S, V shares an edge with 1 V. That count leaves out Rb.", "Another structure of this formula, one built by analogy with a form of Rb₂VSe₃, in space group P-1, lies 1 meV per atom above the crystal, which counts as a tie, and has nearly the same volume.", "No lower state came from starting with parallel or opposed spins.", "The band gap is indirect, from the zone-boundary point k = (0.5, 0.5, −0.5) to Γ. The least direct gap lies at a point near k = (0.01, 0.45, −0.01). Here k is in the reciprocal axes of the conventional cell.", "At its size, the gap in r²SCAN+rVV10 is typically 20 to 40% too narrow, by our tests, and can be under half the real one."], "on_the_method": {"known_error": "On compounds with a large volume per atom in our tests, it missed measured formation enthalpies by 0.06 eV per atom and volumes by 1.7% on average. Its competing phases and elements may have used any of our builds. Put on one zero, their energies agreed within 0.13 meV per atom in nine of ten, but about one magnetic run in fifty ended in another state."}}, "run_times": {"relaxation_and_ground_state": ["The learned potential PET-OMat, first guess at the structure, which DFT may not use (12 atoms): 9 s on 4 vCPUs (AMD EPYC).", "r²SCAN+rVV10 single point, 5 runs (12 atoms): from 7 s (48 k-points, light settings) to 18 s (48 k-points, spin-polarised, light settings) on 16 vCPUs (Intel Xeon), summing to 59 s.", "r²SCAN+rVV10 relaxation, 4 runs (12 atoms): from 12 s (60 k-points, 2 steps) to 80 s (60 k-points, spin-polarised, 10 steps) on 16 vCPUs (Intel Xeon), summing to 2.2 min.", "r²SCAN+rVV10 single point with band energies, 3 runs (12 atoms, 80 k-points): from 9 s (bands at 15 k-points) to 21 s (bands at 196 k-points) on 16 vCPUs (Intel Xeon), summing to 48 s.", "Together these used 64 vCPU-minutes."]}}